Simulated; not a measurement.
{"formula": "Mg2Pb", "space_group": "Fm-3m", "property": "formation and cohesive energy", "units": {"formation energy": "eV per atom", "cohesive energy": "eV per atom"}, "notes": ["The measured volume is a single paper's, mostly at room temperature, and other papers' can differ from it by 1 or 2%.", "These energies are for 0 K, without zero-point motion, and without spin–orbit coupling unless their method names it.", "The starting structure is a measured one from the Crystallography Open Database, with 3 atoms in the primitive cell.", "A method without structure_from relaxed the crystal itself. Its time sums all of its runs on this crystal, with any search of magnetic orders. A method with structure_from starts from that ground state, whose runs its time leaves out, and so does one with relaxed_again_from, which then relaxes the crystal by its own method. Runs on elements and free atoms, which many crystals share, are mostly left out too. Machines differ, so like runs' times can differ severalfold. K-points are counted before symmetry."], "calculated": {"learned potentials": [{"method": "MACE-MPA-0 (a learned potential that was trained on PBE), at its own relaxed structure and not DFT's", "program": "UPET 0.3.1; MACE 0.3.16; ASE 3.30", "values": {"formation energy": -0.048}, "vCPU_hours": 0.53, "longest_run": "The learned potentials MACE-MPA-0, PET-MAD, PET-OMat and PET-OMATPES, relaxation in each (28 atoms): 32 s on 4 vCPUs (Intel Xeon)", "time_is_shared_with": ["PET-MAD", "PET-OMATPES", "PET-OMat"]}, {"method": "PET-MAD (a learned potential that was trained on r²SCAN), at its own relaxed structure and not DFT's", "program": "UPET 0.3.1; MACE 0.3.16; ASE 3.30", "values": {"formation energy": -0.171}, "vCPU_hours": 0.53, "longest_run": "The learned potentials MACE-MPA-0, PET-MAD, PET-OMat and PET-OMATPES, relaxation in each (28 atoms): 32 s on 4 vCPUs (Intel Xeon)", "time_is_shared_with": ["PET-OMATPES", "PET-OMat", "MACE-MPA-0"]}, {"method": "PET-OMat (a learned potential that was trained on PBE), at its own relaxed structure and not DFT's", "program": "UPET 0.3.1; MACE 0.3.16; ASE 3.30", "values": {"formation energy": -0.045}, "vCPU_hours": 0.53, "longest_run": "The learned potentials MACE-MPA-0, PET-MAD, PET-OMat and PET-OMATPES, relaxation in each (28 atoms): 32 s on 4 vCPUs (Intel Xeon)", "time_is_shared_with": ["PET-MAD", "PET-OMATPES", "MACE-MPA-0"]}, {"method": "PET-OMATPES (a learned potential that was trained on r²SCAN), at its own relaxed structure and not DFT's", "program": "UPET 0.3.1; MACE 0.3.16; ASE 3.30", "values": {"formation energy": -0.175}, "vCPU_hours": 0.53, "longest_run": "The learned potentials MACE-MPA-0, PET-MAD, PET-OMat and PET-OMATPES, relaxation in each (28 atoms): 32 s on 4 vCPUs (Intel Xeon)", "time_is_shared_with": ["PET-MAD", "PET-OMat", "MACE-MPA-0"]}], "the local density approximation": [{"method": "LDA", "program": "our DFT code", "notes": ["Its PAW files were made for PBE, and in tests two programs' LDA formation energies typically differed by 0.01 eV per atom, and by 0.02 in oxides."], "values": {"formation energy": -0.129}, "volume_above_measured_percent": -2.9, "vCPU_hours": 0.071, "longest_run": "Our DFT code, LDA relaxation (3 atoms, 14×14×14 k-mesh, 3 steps): 18 s on 4 vCPUs (Intel Xeon)"}], "GGAs": [{"method": "AM05", "program": "VASP 6.6.1", "values": {"formation energy": -0.036}, "volume_above_measured_percent": 1.6}, {"method": "BLYP", "program": "our DFT code", "values": {"formation energy": -0.185}, "volume_above_measured_percent": 8.6, "vCPU_hours": 0.072, "longest_run": "Our DFT code, BLYP relaxation (3 atoms, 14×14×14 k-mesh, 3 steps): 30 s on 4 vCPUs (Intel Xeon)"}, {"method": "PBE", "program": "VASP 6.6.1", "values": {"formation energy": -0.061}, "volume_above_measured_percent": 4.8}, {"method": "PBE", "program": "our DFT code", "values": {"formation energy": -0.063}, "volume_above_measured_percent": 4.8, "vCPU_hours": 0.047, "longest_run": "Our DFT code, PBE relaxation (3 atoms, 14×14×14 k-mesh, 3 steps): 10 s on 4 vCPUs (Intel Xeon)"}, {"method": "PBEsol", "program": "our DFT code", "values": {"formation energy": -0.085}, "volume_above_measured_percent": 0.9, "vCPU_hours": 0.056, "longest_run": "Our DFT code, PBEsol relaxation (3 atoms, 14×14×14 k-mesh, 3 steps): 26 s on 4 vCPUs (Intel Xeon)"}, {"method": "PBEsol", "program": "VASP 6.6.1", "values": {"formation energy": -0.085}, "volume_above_measured_percent": 0.9}, {"method": "revPBE", "program": "our DFT code", "values": {"formation energy": -0.053}, "volume_above_measured_percent": 7.5, "vCPU_hours": 0.042, "longest_run": "Our DFT code, revPBE relaxation (3 atoms, 8×8×8 k-mesh, 4 steps): 10 s on 4 vCPUs (Intel Xeon)"}, {"method": "RPBE", "program": "our DFT code", "values": {"formation energy": -0.048}, "volume_above_measured_percent": 8.3, "vCPU_hours": 0.047, "longest_run": "Our DFT code, RPBE single point with band energies (3 atoms, 8×8×8 k-mesh, bands at 298 k-points): 13 s on 4 vCPUs (Intel Xeon)"}], "GGAs with dispersion forces": [{"method": "BEEF-vdW", "program": "VASP 6.6.1", "values": {"formation energy": 0.003}, "volume_above_measured_percent": 8.0}, {"method": "optB86b-vdW", "program": "VASP 6.6.1", "values": {"formation energy": -0.081}, "volume_above_measured_percent": 2.2}, {"method": "optB88-vdW", "program": "VASP 6.6.1", "values": {"formation energy": -0.123}, "volume_above_measured_percent": 3.0}, {"method": "PBE+D3", "program": "our DFT code", "values": {"formation energy": -0.04}, "volume_above_measured_percent": -0.6, "vCPU_hours": 0.052, "longest_run": "Our DFT code, PBE+D3 single point (3 atoms, 5×5×5 k-mesh, spin-polarised): 11 s on 4 vCPUs (Intel Xeon)"}, {"method": "rev-vdW-DF2", "program": "VASP 6.6.1", "values": {"formation energy": -0.088}, "volume_above_measured_percent": 2.8}, {"method": "revPBE+D3", "program": "our DFT code", "values": {"formation energy": -0.012}, "volume_above_measured_percent": -2.5, "vCPU_hours": 0.079, "longest_run": "Our DFT code, revPBE+D3 relaxation (3 atoms, 14×14×14 k-mesh, 4 steps): 26 s on 4 vCPUs (Intel Xeon)"}, {"method": "rVV10", "program": "VASP 6.6.1", "values": {"formation energy": -0.032}, "volume_above_measured_percent": 6.2}, {"method": "vdW-DF-cx", "program": "VASP 6.6.1", "values": {"formation energy": -0.081}, "volume_above_measured_percent": 1.9}, {"method": "vdW-DF2", "program": "VASP 6.6.1", "values": {"formation energy": -0.098}, "volume_above_measured_percent": 12.4}, {"method": "vdW-DF3-opt2", "program": "VASP 6.6.1", "values": {"formation energy": -0.089}, "volume_above_measured_percent": 2.3}, {"method": "BEEF-vdW, with its ensemble's spread", "program": "VASP 6.6.1", "relaxed_again_from": "r²SCAN", "uncertainty_of_the_calculation": {"formation energy": 0.19}, "values": {"formation energy": 0.003}}], "meta-GGAs": [{"method": "LAK", "program": "VASP 6.6.1", "values": {"formation energy": -0.03}, "volume_above_measured_percent": 5.4}, {"method": "MS2", "program": "VASP 6.6.1", "values": {"formation energy": -0.076}, "volume_above_measured_percent": 1.0}, {"method": "OFR2", "program": "VASP 6.6.1", "notes": ["In our tests this functional took one or more elements, which it isn't run on, to energies that seem too low by over 0.1 eV per atom. A compound could do the same."], "values": {"formation energy": -0.12}, "volume_above_measured_percent": -1.8}, {"method": "revTPSS", "program": "VASP 6.6.1", "notes": ["In our tests this functional took one or more elements, which it isn't run on, to energies that seem too low by over 0.1 eV per atom. A compound could do the same."], "values": {"formation energy": -0.033}, "volume_above_measured_percent": 1.6}, {"method": "r²SCAN", "program": "our DFT code", "values": {"formation energy": -0.173, "cohesive energy": 2.25}, "volume_above_measured_percent": 0.6, "vCPU_hours": 0.076, "longest_run": "Our DFT code, r²SCAN relaxation (3 atoms, 6×6×6 k-mesh, 3 steps): 11 s on 4 vCPUs (Intel Xeon)"}, {"method": "r²SCAN", "program": "VASP 6.6.1", "values": {"formation energy": -0.166, "cohesive energy": 2.24}, "volume_above_measured_percent": -0.1}, {"method": "r²SCAN", "program": "ABINIT 10.8.3", "values": {"formation energy": -0.162}, "volume_above_measured_percent": 0.8}, {"method": "r²SCAN+D3", "program": "our DFT code", "values": {"formation energy": -0.165}, "volume_above_measured_percent": -1.5, "vCPU_hours": 0.059, "longest_run": "Our DFT code, r²SCAN+D3 relaxation (3 atoms, 6×6×6 k-mesh, 4 steps): 19 s on 4 vCPUs (Intel Xeon)"}, {"method": "r²SCAN+D4", "program": "our DFT code", "values": {"formation energy": -0.186}, "volume_above_measured_percent": -0.4, "vCPU_hours": 0.049, "longest_run": "Our DFT code, r²SCAN+D4 relaxation (3 atoms, 6×6×6 k-mesh, 4 steps): 15 s on 4 vCPUs (Intel Xeon)"}, {"method": "r²SCAN+rVV10", "program": "our DFT code", "values": {"formation energy": -0.158, "cohesive energy": 2.4}, "volume_above_measured_percent": -0.4, "vCPU_hours": 0.081, "longest_run": "Our DFT code, r²SCAN+rVV10 single point with band energies (3 atoms, 7×7×7 k-mesh, bands at 68 k-points): 12 s on 4 vCPUs (Intel Xeon)"}, {"method": "r²SCAN-L", "program": "VASP 6.6.1", "notes": ["In our tests this functional took one or more elements, which it isn't run on, to energies that seem too low by over 0.1 eV per atom. A compound could do the same."], "values": {"formation energy": -0.094}, "volume_above_measured_percent": 0.6}, {"method": "SCAN", "program": "VASP 6.6.1", "values": {"formation energy": -0.241}, "volume_above_measured_percent": 0.2}, {"method": "r²SCAN+rVV10, corrected for spin–orbit coupling", "program": "our DFT code", "structure_from": "r²SCAN+rVV10", "spin_orbit_shift_from": {"formation energy": "r²SCAN+rVV10+SOC in our DFT code", "cohesive energy": "r²SCAN+rVV10+SOC in our DFT code"}, "values": {"formation energy": -0.176}, "vCPU_hours": 0.02, "longest_run": "Our DFT code, r²SCAN+rVV10+SOC single point with band energies (3 atoms, 5×5×5 k-mesh, bands at 8 k-points): 18 s on 4 vCPUs (Intel Xeon)"}, {"method": "r²SCAN, corrected for spin–orbit coupling", "program": "our DFT code", "structure_from": "r²SCAN", "spin_orbit_shift_from": {"formation energy": "r²SCAN+SOC in our DFT code", "cohesive energy": "r²SCAN+SOC in our DFT code"}, "values": {"formation energy": -0.19}, "vCPU_hours": 0.011, "longest_run": "Our DFT code, r²SCAN+SOC single point with band energies (3 atoms, 5×5×5 k-mesh, bands at 7 k-points): 10 s on 4 vCPUs (Intel Xeon)"}], "hybrid functionals": [{"method": "B3LYP", "program": "our DFT code", "values": {"formation energy": -0.266}, "volume_above_measured_percent": 3.3, "vCPU_hours": 0.33, "longest_run": "Our DFT code, B3LYP relaxation (3 atoms, 5×5×5 k-mesh, 3 steps): 31 s on 16 vCPUs (Intel Xeon)"}, {"method": "HSE06", "program": "our DFT code", "values": {"formation energy": -0.149}, "volume_above_measured_percent": 0.9, "vCPU_hours": 0.4, "longest_run": "Our DFT code, HSE06 relaxation (3 atoms, 5×5×5 k-mesh, 3 steps): 33 s on 16 vCPUs (Intel Xeon)"}, {"method": "HSE06", "program": "VASP 6.6.1", "values": {"formation energy": -0.12}, "volume_above_measured_percent": 0.9}, {"method": "HSE06+D3", "program": "our DFT code", "values": {"formation energy": -0.13}, "volume_above_measured_percent": -5.3, "vCPU_hours": 0.44, "longest_run": "Our DFT code, HSE06+D3 relaxation (3 atoms, 5×5×5 k-mesh, 4 steps): 55 s on 16 vCPUs (Intel Xeon)"}, {"method": "HSEsol", "program": "our DFT code", "values": {"formation energy": -0.169}, "volume_above_measured_percent": -1.4, "vCPU_hours": 0.34, "longest_run": "Our DFT code, HSEsol single point with band energies (3 atoms, 6×6×6 k-mesh, bands at 3 k-points): 39 s on 16 vCPUs (Intel Xeon)"}, {"method": "PBE0", "program": "our DFT code", "values": {"formation energy": -0.166}, "volume_above_measured_percent": 0.6, "vCPU_hours": 0.45, "longest_run": "Our DFT code, PBE0 single point with band energies (3 atoms, 6×6×6 k-mesh, bands at 2 k-points): 51 s on 16 vCPUs (Intel Xeon)"}, {"method": "r²SCAN0", "program": "our DFT code", "values": {"formation energy": -0.269}, "volume_above_measured_percent": -1.0, "vCPU_hours": 0.4, "longest_run": "Our DFT code, r²SCAN0 relaxation (3 atoms, 5×5×5 k-mesh, 4 steps): 43 s on 16 vCPUs (Intel Xeon)"}, {"method": "r²SCANh", "program": "our DFT code", "values": {"formation energy": -0.211}, "volume_above_measured_percent": -0.2, "vCPU_hours": 0.49, "longest_run": "Our DFT code, r²SCANh single point with band energies (3 atoms, 6×6×6 k-mesh, bands at 3 k-points): 75 s on 16 vCPUs (Intel Xeon)"}, {"method": "HSE06, corrected for spin–orbit coupling", "program": "our DFT code", "structure_from": "HSE06", "spin_orbit_shift_from": {"formation energy": "r²SCAN+SOC in our DFT code"}, "values": {"formation energy": -0.166}, "vCPU_hours": 0.13, "longest_run": "Our DFT code, HSE06+SOC single point (3 atoms, 6×6×6 k-mesh): 25 s on 16 vCPUs (Intel Xeon)"}], "the RPA": [{"method": "RPA", "program": "VASP 6.6.1", "structure_from": "r²SCAN", "uncertainty_of_the_calculation": {"formation energy": 0.03, "cohesive energy": 0.05}, "notes": ["The RPA's orbitals, r²SCAN's and not PBEsol's, were chosen here partly because they matched measured energies and volumes slightly better, in tests that may have included this crystal."], "values": {"formation energy": -0.18, "cohesive energy": 2.09}}]}, "without_a_value": [{"methods": ["AFQMC on cohesion, on r²SCAN in our DFT code"], "why": "It gave no result. Starting from PBEsol's orbitals, Hartree–Fock gives it next to no gap on one k-mesh, and this set-up takes the RPA on its orbitals only from a gap of 2 eV."}, {"methods": ["diffusion Monte Carlo on cohesion, on r²SCAN in our DFT code, using Quantum ESPRESSO 7.5 only for DFT steps"], "why": "It gave no result. The calculation failed on Mg₂Pb in Fm-3m. It has almost no gap in LDA, whose orbitals this tool takes, and the tool is set up only for a clear one."}]}